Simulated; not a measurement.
{"formula": "C6H8Cu2Mo3N6O10", "space_group": "P-1", "property": "spin–orbit splittings at the band edges", "method": {"name": "r²SCAN with spin–orbit coupling", "program": "dft", "known_error": "In our tests on 11 semiconductors with no atom heavier than tellurium, r²SCAN's split-off energies were typically 5% under the measured ones (in Carrier and Wei, arXiv:cond-mat/0403409), while its gaps are usually too narrow, and its spin splittings have had only one test against measurement (Sakano et al., arXiv:1205.3005)."}, "notes": ["The bands, and so the gap, were made self-consistent with spin–orbit coupling, with no atom moved.", "The crystal has an inversion, which with time reversal keeps every level twofold, so no band's spins are split.", "Coordinates of k are in the reciprocal axes of the conventional cell.", "The remaining notes are on the crystal's structure and ground state.", "r²SCAN binds monovalent Cu in oxides too weakly against divalent Cu and the metal, by about 0.1 eV for each Cu atom in our test against measurement. So it makes Cu₂O unstable against CuO and Cu, though the real one is stable.", "r²SCAN+rVV10 puts Cu's and Ag's filled d levels too high, so such a compound's gap is typically 0.6 to 1.1 eV too narrow, and can close."], "structure": {"cell": {"a": 8.185, "b": 10.329, "c": 10.433, "alpha": 114.14, "beta": 103.36, "gamma": 91.77}, "sites": [["Cu", "2i", 0.087, 0.3855, 0.465], ["Cu", "2i", 0.3282, 0.6096, 0.0967], ["Mo", "2i", 0.0953, 0.9262, 0.5962], ["Mo", "2i", 0.1829, 0.9336, 0.2466], ["Mo", "2i", 0.4302, 0.1637, 0.5568], ["C", "2i", 0.1654, 0.2814, 0.182], ["C", "2i", 0.1886, 0.5087, 0.2802], ["C", "2i", 0.2181, 0.4804, 0.7794], ["C", "2i", 0.3116, 0.2531, 0.9876], ["C", "2i", 0.3414, 0.6144, 0.7106], ["C", "2i", 0.4802, 0.21, 0.043], ["O", "2i", 0.0272, 0.9971, 0.7792], ["O", "2i", 0.0378, 0.8986, 0.4012], ["O", "2i", 0.1052, 0.7481, 0.5711], ["O", "2i", 0.1471, 0.7491, 0.1463], ["O", "2i", 0.21, 0.1497, 0.4567], ["O", "2i", 0.2764, 0.9952, 0.1475], ["O", "2i", 0.3002, 0.0111, 0.6579], ["O", "2i", 0.3818, 0.9478, 0.396], ["O", "2i", 0.4643, 0.747, 0.5126], ["O", "2i", 0.4643, 0.2825, 0.7404], ["N", "2i", 0.1345, 0.3908, 0.2936], ["N", "2i", 0.228, 0.4975, 0.6598], ["N", "2i", 0.2372, 0.3313, 0.1059], ["N", "2i", 0.2519, 0.477, 0.1671], ["N", "2i", 0.3176, 0.5808, 0.9012], ["N", "2i", 0.3952, 0.6663, 0.8553], ["H", "2i", 0.1406, 0.1691, 0.1558], ["H", "2i", 0.1377, 0.3938, 0.7765], ["H", "2i", 0.1832, 0.6171, 0.3542], ["H", "2i", 0.2237, 0.1569, 0.9104], ["H", "2i", 0.3283, 0.3214, 0.9338], ["H", "2i", 0.3824, 0.6635, 0.6473], ["H", "2i", 0.4642, 0.1446, 0.1003], ["H", "2i", 0.4697, 0.8512, 0.0491]], "relaxed_in": "r²SCAN+rVV10", "starting_structure": "a measured one from the Crystallography Open Database"}, "values": {"r²SCAN_gap_without_the_coupling_eV": 1.59, "r²SCAN_gap_with_the_coupling_eV": 1.56, "valence_top_at": "near k = (0.17, 0.33, −0.5)", "conduction_bottom_at": "near k = (0.33, 0, 0)", "valence_spin_splitting_meV": 0, "valence_spin_splitting_coefficient_α_eV_Å": 0, "conduction_spin_splitting_meV": 0, "conduction_spin_splitting_coefficient_α_eV_Å": 0}, "ground_state": {"method": "r²SCAN+rVV10", "program": "dft", "energy_above_hull_meV_per_atom": 174, "magnetic_order": "none"}, "notes_on_the_results": {"notes": ["Without the coupling, neither edge is a threefold level that lies clear of the other bands, so no split-off energy is given."]}, "run_times": {"this_property": ["r²SCAN single point, 2 runs (70 atoms): 12 s (18 k-points) and 37 s (60 k-points) on 16 vCPUs (AMD EPYC).", "r²SCAN single point with band energies, 2 runs (70 atoms, 18 k-points): 21 s (bands at 23 k-points) and 44 s (bands at 69 k-points) on 16 vCPUs (AMD EPYC).", "r²SCAN+SOC single point with band energies (70 atoms, 18 k-points, with a search for the band edges over many further k-points): 72 s on 16 vCPUs (AMD EPYC).", "Together these used 50 vCPU-minutes."]}}